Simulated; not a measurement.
{"formula": "Lu6Ge4O17", "space_group": "P2/c", "property": "point defect", "of": {"defect": "Cl on O's site", "site": ["O", "4g", 0.4855, 0.4229, 0.6126]}, "method": {"name": "r²SCAN supercell at one k-point, searched from several starting structures in PBEsol, relaxed in VASP, given its energies by single points in our DFT code, corrected for its size, and set against HSE06's band edges", "program": "VASP 6.6.1 for the supercells' structures, with our DFT code for their energies, our DFT code for the band edges and the permittivity, and pydefect 0.10.1 for the correction", "known_error": "Twenty donors' levels were 0.15 eV from measured ones on average, but the seven deeper than 0.1 eV were 0.4 off and the worst 1.4; formation energies were 0.5 eV off for Schottky and Frenkel pairs, nearly all in halides, and a like calculation of neutral oxygen vacancies was 0.8 eV off. All those tests but the oxygen vacancies' had VASP's energies for the supercells, and not our DFT code's. The cells weren't relaxed again in our DFT code, which would usually change the energies only slightly."}, "notes": ["The remaining notes are on the crystal's structure and ground state.", "The gap in r²SCAN is typically 20 to 30% too narrow, by our tests."], "caution": "Some of these results are doubtful; see the notes after them.", "structure": {"cell": {"a": 10.89, "b": 6.868, "c": 10.528, "beta": 111.58}, "sites": [["Lu", "4g", 0.073, 0.1617, 0.4266], ["Lu", "4g", 0.3304, 0.4053, 0.6946], ["Lu", "4g", 0.4515, 0.2533, 0.0256], ["Ge", "4g", 0.117, 0.3613, 0.8967], ["Ge", "4g", 0.2764, 0.0761, 0.229], ["O", "2e", 0, 0.5296, 0.25], ["O", "4g", 0.0549, 0.1558, 0.9488], ["O", "4g", 0.1286, 0.1426, 0.2482], ["O", "4g", 0.1461, 0.4477, 0.5128], ["O", "4g", 0.2573, 0.1122, 0.6119], ["O", "4g", 0.2597, 0.3239, 0.8623], ["O", "4g", 0.344, 0.2764, 0.1722], ["O", "4g", 0.4005, 0.0222, 0.3872], ["O", "4g", 0.4855, 0.4229, 0.6126]], "relaxed_in": "r²SCAN", "starting_structure": "a measured one from the Crystallography Open Database"}, "values": {"host_band_gap_eV": 5.38, "stable_charges": [1, -1], "transition_levels": [{"charges": "+1/-1", "above_valence_band_eV": 4.27, "below_conduction_band_eV": 1.11}], "formation_energy_with_fermi_level_at_valence_band_top_eV": {"+1": -1.94, "0": 3.13, "-1": 6.6}, "formation_energy_with_fermi_level_in_mid_gap_eV": 0.74, "growth_for_these_energies": {"favours_the_defect": "most", "chemical_potentials_from_elements_at_0_K_eV": {"Cl": -2.0, "O": -2.97}, "in_equilibrium_with": ["the phases into which the crystal would decompose, in its place", "elemental Ge", "solid Lu₂O₃ from the Materials Project", "solid Lu₂Ge₂O₇ (structure by analogy)", "solid LuOCl (structure by analogy)"]}}, "ground_state": {"method": "r²SCAN", "program": "our DFT code", "energy_above_hull_meV_per_atom": 14, "magnetic_order": "none"}, "notes_on_the_results": {"notes": ["Charges from +1 to −1 were calculated, in a supercell of 108 atoms whose images lie 12.0 Å apart. There, at one mean-value k-point, away from Γ, VASP relaxed 13 defect structures with PBEsol, and then, with r²SCAN, the best at each charge that the defect held. A relaxation stops, often at its first step in the second functional, once it is predicted to gain under 4 meV more in the first or 8 meV in the second, and that gain is counted. One that runs out of steps may have up to 50 meV left. The size correction (after Kumagai and Oba) uses a static permittivity of 9.1 to 12.0 by axis. Of three sites it is on the one that is lowest at a charge of +1, by 0.66 and 0.68 eV in PBEsol. Its other charges were started only there, and on another site its levels may differ. Of the nine sites that O has, only three were calculated.", "Aligned by the mean electrostatic potential, HSE06's valence-band top lies 0.88 eV below r²SCAN's, and its conduction-band bottom 0.36 eV above r²SCAN's, whose gap is 4.14 eV with the supercell's settings. Unless it is said below, a deep level stays put while those edges move, so its depth changes by that edge's shift.", "The formation energies and levels are from single points in our DFT code with r²SCAN, at the same k-point, on the structures that VASP relaxed: the perfect cell's and the defect's at charges of +1, 0 and −1. The elements' energies are our DFT code's too, as the chemical potentials are. The structures, the spins and the orbitals that decide which states count are VASP's. So are r²SCAN's own gap and band edges above.", "The level (+1/−1) takes more than one electron at once (negative U), and there the charge 0 lies 0.80 eV higher.", "At a charge of +1, it has 4 Lu at 2.59 to 2.88 Å and 5 O at 2.88 to 3.14 Å, where O had 4 Lu at 2.16 to 2.38 Å and 5 O at 2.72 to 3.27 Å, and lies 0.6 Å off the site, and one Lu atom has moved 1.0 Å away from the defect's site. At a charge of −1, it has 4 Lu at 2.69 to 2.91 Å and 7 O at 2.92 to 3.21 Å, where O had 4 Lu at 2.16 to 2.38 Å and 4 O at 2.72 to 2.79 Å, and lies 0.6 Å off the site, and one O atom has moved 1.3 Å towards the defect's site.", "These energies put the crystal 14 meV per atom above its competing phases of other formulas, which is within the functional's error, so it is taken as level with them, which narrows the chemical potentials' range or fixes them.", "At a charge of −1 the extra electrons spread widely from each of the search's usual starting structures that settled in PBEsol, whose conduction band lies too low. So four distorted starting structures were relaxed again at a k-point where that band lies 0.43 eV higher. The lowest structure that kept those electrons localised was relaxed in r²SCAN at the usual k-point, and kept them there too.", "Cl₂ and O₂ are taken as no richer than at 1000 K and 1 bar, and all else is at 0 K. With the Fermi level less than 1.94 eV above the valence-band top its energy is below zero, so it would form until it had pushed the Fermi level back. The supercell's shape and volume were held, and the strain around this Cl reaches its images, so the formation energies may be too high or too low.", "Only the nearest neighbours are listed, so longer bonds may be left out. HSE06 often makes so wide a gap too narrow, by a few tenths of an eV or, in the widest, by over 2 eV, so levels may lie further from one edge or both than is given, and one just inside the true gap may be missed. The edges' error also passes into the formation energies of charged states, and of those with a shallow or localised carrier."]}, "run_times": {"this_property": ["Our DFT code, r²SCAN single point (54 atoms, 18 k-points): 12 s on 16 vCPUs (AMD EPYC).", "Our DFT code, r²SCAN single point, 4 runs (108 atoms, 1 k-point): from 2.5 min to 2.8 min (charged cell) on 4 vCPUs (Intel Xeon), summing to 11 min.", "Our DFT code, HSE06 single point with band energies (54 atoms, 12 k-points, bands at 2 k-points): 5.2 min on 32 vCPUs (AMD EPYC).", "Our DFT code, r²SCAN single point with band energies (54 atoms, 45 k-points, bands at 4 k-points): 24 s on 16 vCPUs (AMD EPYC).", "Our DFT code, r²SCAN DFPT Γ-point phonons, permittivity and Born charges with their ground state (54 atoms, 18 k-points, further k-points of its own for the field's response): 8.8 min on 16 vCPUs (AMD EPYC).", "pydefect, finite-size charge corrections, 13 runs: 2 to 3 s each on 4 vCPUs, summing to 34 s.", "Its runs, timed or not, include those on the perfect crystal, and any on an element, but not those behind its hull of competing phases."]}}